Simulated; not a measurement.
{"film": "amorphous In–Ga oxide (In:Ga = 1:5)", "defect": "one added H", "method": "Plane-wave PAW DFT in VASP 6.6.1, with the potentials In_d, Ga_d_GW, Zn, O and H, at 450 eV, in a periodic amorphous cell of about 72 metal atoms, made self-consistent at the one k-point (¼, ¼, ¼). Each run begins with a rough one in PBEsol, which in a charged cell gives a BRMIX warning, as it starts from neutral atoms. Every run is a single point at a structure that r²SCAN relaxed in our DFT code, in a cell that a learned potential had quenched. A defect's structure is a minimum from a search about one site. It needn't be the lowest there, nor its charge the stable one. The cell has one defect for about 100 O, and a uniform background cancels any charge. Its O are matched to the perfect film's by the least movement, which also names any vacant site, and a distance from the defect is from the nearest of that site and its H. The O K edge is the absorption of X-rays by one O's 1s electron, in the dipole approximation, as the mean of three polarisations. The cell is made self-consistent, without spin, with a whole 1s electron or half of one taken from that O and from the cell, in the meta-GGA r²SCAN or LAK. With that density held, the empty levels are found at four special k-points. A line's energy is its level, plus the cost in total energy of the whole hole in the same functional, plus one constant for each method, which puts crystalline ZnO's highest peak at 537.6 eV, the median of seven published spectra, which span 1.1 eV. Lines are Gaussians, 1 eV wide at half height, and there are no vibrations or excitations of a second electron. Everything is for 528 to 548 eV. The edge is where the cross-section first reaches 0.25 Mb, the mean energy is weighted by it, and a peak is a maximum that stands out by 3% of the highest. An initial-state shift is the depth of r²SCAN's 1s level with no hole, less the mean in the perfect cell. For that, the levels of the half of the atoms that lie furthest from the defect are aligned with the perfect cell's. The O is the hydroxyl's, or at a vacancy the one within 4 Å whose level the vacancy changes most, up or down. It's compared with the O at the same site of the perfect film. A film's spectrum would be the mean over all its O. The initial-state shifts aren't corrected for the charged defect's periodic images or background. In, Ga and Zn count as bonded to O within 2.65, 2.35 and 2.5 Å, and to H within 2.45, 2.2 and 2.25, and H to O within 1.3.", "film's_making": "The film is modelled by 8 cubic, periodic and stoichiometric cells of 180 atoms, with no surface and no hydrogen of their own. A learned potential cooled each from a melt, at 10 K/ps from 1,900 to 700 K, at no pressure. r²SCAN relaxed the cells to zero pressure, though a cube keeps a shear stress of about 1 GPa, and aged them: it put a vacancy (neutral, and +2) or a proton at each O, or a hydride beside each metal atom, relaxed, undid that and relaxed again, and kept any form that was over 0.04 eV lower with no O–O or metal–metal bond. A wider search can still find lower ones. A sputtered or ALD film isn't made so, and its structure may differ.", "known_errors": "At three sites in r²SCAN with a whole hole, a 3×3×3 mesh in place of the four k-points changed the cross-section by 1% on average, and moved the edge and peaks by at most 0.1 eV, though a faint peak can come or go. No larger cell was tried, and no second code has repeated a spectrum.", "lab_check": "Six measured peaks of crystalline β-Ga₂O₃, In₂O₃ and Mg(OH)₂ were compared with our nearest ones. On the scale that we had fixed beforehand, from the highest peaks of ZnO and MgO, r²SCAN's with a whole hole were 1.0 eV off on average, or 30% of the peaks' spacing, which misses our bar of 15%. That matched different peaks of MgO, so after seeing the spectra we set the scale here on ZnO alone. On it the miss is 0.5 eV (15%) with a whole hole in either functional, which is no fresh test. Half a hole does as well on the oxides, but gives no separate first peak in the hydroxide. The heights weren't checked, and we found no measured spectrum of a film like these or of a defect.", "series": "O K edges: added H atoms in amorphous In–Ga oxide (In:Ga = 1:5)", "cell": {"name": "cell 8, site 131", "atoms_with_no_defect": "In12 Ga60 O108", "side_Å": 12.98, "film's_density_g/cm³": 5.5}, "charge": "+1", "hydrogen_is": "a hydroxyl", "atoms_within_4_Å_of_the_defect_or_described_below,_by_their_numbers_in_this_cell,_xyz_in_Å": "H 180: 0.00 0.00 0.00; O 98: -0.89 -0.40 0.18; O 131: 1.60 0.03 -0.52; Ga 68: -1.47 -1.25 -1.56; Ga 37: -1.80 0.66 1.81; In 10: -0.52 -2.44 1.21; Ga 42: 2.39 -1.44 0.32; Ga 55: 1.44 0.13 -2.44; O 100: 0.08 -1.26 -2.63; O 110: 1.47 -1.90 1.80; O 150: -2.19 2.08 0.65; Ga 48: 2.66 1.61 -0.24; O 85: 0.31 1.67 -2.63; O 72: -2.34 0.32 -2.12; O 94: -1.41 -1.04 2.68; O 129: -0.51 1.73 2.66; O 137: -1.75 -2.77 -0.50; O 96: 1.51 3.06 -0.27; In 9: -2.39 2.20 -1.36; O 171: 3.22 1.41 1.44; O 117: 2.53 -2.60 -1.15; In 1: 1.57 1.57 3.22; Ga 40: 0.71 3.37 -1.92; O 146: 3.08 1.52 -2.01", "about_this_form": ["The film doesn't go back once this defect is undone, so its changes include a lasting rearrangement."], "O": "atom 98", "is": "a hydroxyl's O", "neighbours_(and_how_many_O_each_metal_has)": "Ga at 2.02 Å (5 O), Ga at 2.15 Å (5 O), In at 2.32 Å (6 O); H at 0.991 Å", "from_the_defect_Å": 0.99, "in_the_perfect_film": "Ga at 1.84 Å (4 O), Ga at 1.90 Å (5 O), In at 2.15 Å (5 O)", "moved_from_there_Å": 0.09, "initial-state_shift_in_r²SCAN_eV": 0.93, "of_which_the_change_from_the_perfect_film_eV": 0.98, "absorption_in_the_perfect_film": {"cross-section_in_Mb_at_every_0.5_eV_from_528_eV": {"r²SCAN, whole hole": "0.00 0.00 0.00 0.00 0.00 0.00 0.02 0.06 0.20 0.46 0.70 0.91 1.03 1.03 0.90 0.65 0.55 0.61 0.67 0.61 0.51 0.48 0.52 0.54 0.63 0.78 0.82 0.75 0.68 0.59 0.50 0.46 0.50 0.53 0.49 0.44 0.40 0.38 0.36 0.35 0.34", "r²SCAN, half a hole": "0.00 0.00 0.00 0.00 0.00 0.01 0.04 0.12 0.24 0.37 0.56 0.76 0.92 1.06 1.02 0.80 0.64 0.69 0.77 0.70 0.59 0.58 0.60 0.61 0.72 0.85 0.93 0.96 0.87 0.73 0.63 0.62 0.66 0.64 0.59 0.55 0.50 0.47 0.45 0.44 0.41", "LAK, whole hole": "0.00 0.00 0.00 0.00 0.00 0.00 0.02 0.07 0.23 0.50 0.72 0.93 1.08 1.03 0.78 0.56 0.52 0.59 0.64 0.56 0.47 0.46 0.50 0.51 0.60 0.74 0.78 0.74 0.68 0.60 0.51 0.48 0.50 0.52 0.47 0.42 0.38 0.37 0.36 0.34 0.33"}, "peaks_in_eV_(and_Mb)": {"r²SCAN, whole hole": "534.2 (1.04), 537.0 (0.67), 540.9 (0.82), 544.5 (0.53)", "r²SCAN, half a hole": "534.6 (1.07), 537.0 (0.77), 541.4 (0.96), 544.1 (0.66)", "LAK, whole hole": "534.1 (1.09), 536.9 (0.64), 540.9 (0.79), 544.4 (0.52)"}, "edge_eV": {"r²SCAN, whole hole": 532.11, "r²SCAN, half a hole": 532.05, "LAK, whole hole": 532.04}, "mean_energy_eV": {"r²SCAN, whole hole": 539.11, "r²SCAN, half a hole": 539.5, "LAK, whole hole": 539.08}}, "absorption_with_the_defect": {"cross-section_in_Mb_at_every_0.5_eV_from_528_eV": {"r²SCAN, whole hole": "0.00 0.00 0.00 0.00 0.00 0.00 0.00 0.00 0.00 0.02 0.06 0.17 0.37 0.58 0.79 0.90 0.97 1.14 1.13 0.95 0.82 0.79 0.90 1.02 1.07 1.08 0.96 0.76 0.66 0.64 0.62 0.52 0.41 0.36 0.36 0.34 0.32 0.30 0.31 0.30 0.31", "r²SCAN, half a hole": "0.00 0.00 0.00 0.00 0.00 0.00 0.00 0.00 0.01 0.04 0.11 0.21 0.34 0.51 0.63 0.71 0.84 0.90 0.83 0.81 0.79 0.79 0.81 0.82 0.94 1.14 1.35 1.32 1.14 1.09 1.00 0.76 0.59 0.54 0.51 0.47 0.41 0.40 0.40 0.39 0.37", "LAK, whole hole": "0.00 0.00 0.00 0.00 0.00 0.00 0.00 0.00 0.00 0.01 0.05 0.15 0.34 0.57 0.79 0.95 1.07 1.22 1.10 0.86 0.74 0.74 0.84 0.98 1.04 1.01 0.91 0.73 0.63 0.62 0.63 0.57 0.44 0.37 0.36 0.35 0.33 0.31 0.31 0.29 0.29"}, "peaks_in_eV_(and_Mb)": {"r²SCAN, whole hole": "536.7 (1.17), 540.3 (1.08)", "r²SCAN, half a hole": "536.4 (0.90), 541.2 (1.37)", "LAK, whole hole": "536.6 (1.22), 540.0 (1.04)"}, "edge_eV": {"r²SCAN, whole hole": 533.72, "r²SCAN, half a hole": 533.67, "LAK, whole hole": 533.78}, "mean_energy_eV": {"r²SCAN, whole hole": 539.64, "r²SCAN, half a hole": 540.38, "LAK, whole hole": 539.65}}, "change_from_the_perfect_film_eV": {"edge": {"r²SCAN, whole hole": 1.61, "r²SCAN, half a hole": 1.61, "LAK, whole hole": 1.74}, "mean energy": {"r²SCAN, whole hole": 0.53, "r²SCAN, half a hole": 0.88, "LAK, whole hole": 0.57}}, "run_times": ["r²SCAN ground state, with core levels and field gradients, in VASP, 2 runs (180 to 181 atoms): 735 to 747 s each on 16 vCPUs (AMD EPYC, Intel Xeon).", "r²SCAN single point with a core hole, and its absorption at that density, in VASP, 2 runs (180 to 181 atoms): 1,414 to 2,671 s each on 16 vCPUs (AMD EPYC).", "r²SCAN single point with half a core hole, and its absorption at that density, in VASP, 2 runs (180 to 181 atoms): 2,382 to 2,577 s each on 16 vCPUs (AMD EPYC).", "LAK single point with a core hole, and its absorption at that density, in VASP, 2 runs (180 to 181 atoms): 2,327 to 2,545 s each on 16 vCPUs (AMD EPYC, Intel Xeon).", "LAK ground state, with core levels and field gradients, in VASP, 2 runs (180 to 181 atoms): 633 to 1,049 s each on 16 vCPUs (AMD EPYC, Intel Xeon)."]}